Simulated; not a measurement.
{"formula": "Sc4ZnAl3", "space_group": "R-3m", "property": "phonon-limited electrical resistivity", "method": {"name": "Harmonic phonons and their coupling to the electrons by linear response in r²SCAN, without spin–orbit coupling, and then the Boltzmann equation, whose result our own script scales to the converged plasma energy", "program": "dft", "known_error": "In our tests it gave 0.35 to 1.6 times the measured resistivities of 37 compounds, and typically 0.85 times."}, "notes": ["The mesh of phonons stands for a supercell 13 Å wide. The electrons' smearing of 0.4 eV, with which the phonons were calculated, can hide a weak charge-density wave. For the sums over the Fermi surface, the phonons and their coupling were interpolated onto a much denser mesh.", "The resistivity that is given without an axis is the inverse of the conductivity's mean over directions, the mean free path is a mean too, and the plasma energy a root mean square.", "In our tests on 20 superconductors, λ in r²SCAN was typically 1.5 times the value inferred from experiment."], "values": {"resistivity_300K_microohm_cm": 18, "resistivity_by_axis_300K_microohm_cm": {"a": 18, "c": 19}, "resistivity_rise_300K_percent_per_K": 0.38, "resistivity_77K_microohm_cm": 2.3, "resistivity_of_8nm_wire_along_best_of_three_axes_300K_microohm_cm": 40, "current_weighted_mean_free_path_300K_nm": 11, "drude_lifetime_300K_fs": 22, "electronic_thermal_conductivity_by_wiedemann_franz_300K_W_per_m_K": 40, "plasma_energy_eV": 3.5, "plasma_energy_by_axis_eV": {"a": 3.5, "c": 3.4}, "root_mean_square_fermi_speed_1e6_m_per_s": 0.45, "states_of_both_spins_at_fermi_level_per_eV_per_atom": 0.43, "electron_phonon_coupling_lambda": 0.18, "transport_electron_phonon_coupling": 0.2, "phonon_energy_below_which_half_of_the_transport_coupling_lies_meV": 22, "phonon_energy_below_which_half_of_the_resistivity_at_77K_lies_meV": 15}, "structure": {"cell": {"a": 4.757, "c": 23.313}, "sites": [["Sc", "6c", 0, 0, 0.1232], ["Sc", "6c", 0, 0, 0.3732], ["Zn", "3a", 0, 0, 0], ["Al", "3b", 0, 0, 0.5], ["Al", "6c", 0, 0, 0.2494]], "relaxed_in": "r²SCAN", "starting_structure": "a calculated one from the Alexandria database"}, "ground_state": {"method": "r²SCAN", "program": "dft", "energy_above_hull_meV_per_atom": 0, "magnetic_order": "none"}, "notes_on_the_results": {"notes": ["In μΩ cm, the resistivity is 1207 times the transport coupling, λ_tr, over the square of the plasma energy in eV, times 0.93 for how fully 300 K excites the phonons, and times 0.98 for the rest: the current favours the states that scatter least, and the bands change within kT of the Fermi level. The rise with temperature and the value at 77 K are by Ziman's formula, which at 77 K lay 10 to 80% above the full Boltzmann equation in our tests.", "The wire is a square one along a, the best of three directions at right angles, whose walls scatter every electron diffusely. Wires in other directions may differ: in our two tests on cubic metals, they gave up to 7% more in NiAl, and about twice as much in ReO₃.", "The mean free path isn't scaled to the converged plasma energy, and its convergence with the mesh for the Fermi surface wasn't checked. With an eighth of the points on the mesh for the Fermi surface, the resistivity comes out 4% higher, and changes by up to 4% along single directions, and the wire's differs by 1%. The full mesh's density of states is within 3% of the converged one. The phonons' own mesh wasn't refined. At q = (0, 0, 1.5) and q = (0.5, 0, 0.5) in the reciprocal axes of the cell that is given, where a distortion would double the primitive cell, the phonons are merely interpolated, so an instability there could be missed."]}, "run_times": {"this_property": ["r²SCAN single point, 2 runs (8 atoms): 7 s (64 k-points) and 9 s (784 k-points) on 4 vCPUs (Intel Xeon).", "r²SCAN relaxation (8 atoms, 256 k-points, 3 steps): 13 s on 4 vCPUs (Intel Xeon Platinum 8488C).", "r²SCAN DFPT electron–phonon coupling with its ground state, Boltzmann resistivity and Eliashberg equations (8 atoms, 128 k-points, 16-point q-mesh, 3,456-point fine k- and q-mesh): 49 min on 60 vCPUs (Intel Xeon).", "Together these used 49 vCPU-hours."]}}